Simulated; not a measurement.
{"formula": "Y4Sn2Ge", "space_group": "C2/m", "property": "electric field gradients and quadrupole couplings", "method": {"name": "r²SCAN", "program": "dft", "known_error": "In our tests on 74 crystals, none a known magnet or with a U, 83 quadrupole couplings lay typically 10% from the measured ones, but small ones can be far off, and in four salts with nearly degenerate d orbitals Fe's Mössbauer splittings were mostly 1.6 to 3 times too large."}, "notes": ["The gradients are for atoms at rest. Vzz is the tensor's principal value of largest size. A coupling is the size of eQVzz/h, for the isotope's tabulated quadrupole moment Q (Stone, IAEA, INDC(NDS)-0833, 2021). A site's number counts its element's sites in the structure's order.", "Spin–orbit coupling is left out, which can move the gradients at and beside Sn. In our tests it moved some heavy elements' by next to nothing, and Bi's in Bi₂Se₃ by over half.", "The gradients are those of the magnetic state, whose order, uneven filling of the orbitals or slight distortion can give a site a gradient or an asymmetry that the structure's symmetry forbids. Where it makes a site's atoms differ, the largest is given. An NQR line leaves out the hyperfine field of that order, which would split it."], "caution": "Some of these results are doubtful; see the notes after them.", "structure": {"cell": {"a": 11.536, "b": 4.563, "c": 8.657, "beta": 121.57}, "sites": [["Y", "4i", 0.0842, 0, 0.3718], ["Y", "4i", 0.3242, 0, 0.924], ["Sn", "4i", 0.3579, 0, 0.3364], ["Ge", "2a", 0, 0, 0]], "relaxed_in": "r²SCAN", "starting_structure": "a calculated one from the Alexandria database"}, "values": {"sites": {"Y1": {"Vzz_1e21_V_per_m2": -6.23, "asymmetry": 0.33}, "Y2": {"Vzz_1e21_V_per_m2": 4.56, "asymmetry": 0.0}, "Sn": {"Vzz_1e21_V_per_m2": 19.0, "asymmetry": 0.46}, "Ge": {"Vzz_1e21_V_per_m2": 10.8, "asymmetry": 0.16, "Vzz_axis": "at 85° to its shortest bond (to Y)", "isotope": "73Ge", "quadrupole_coupling_size_MHz": 51.4, "highest_NQR_line_MHz": 8.55}}}, "ground_state": {"method": "r²SCAN", "program": "dft", "energy_above_hull_meV_per_atom": 94, "magnetic_order": "ferromagnetic", "kind_of_order_is_decided_in_this_method": false}, "notes_on_the_results": {"notes": ["By Löwdin's projections, Ge's p orbital along the axis of Vzz holds 0.99 electrons, and the two across it 1.16 each on average. These counts move charge from anions to cations, so they compare only between sites with like neighbours, and to about 0.03 electron. In our tests an imbalance of under 0.2 electron followed the gradient poorly.", "At Y1, Y2 and Sn, a coarser mesh of k-points may change the gradient by up to a quarter, or by 0.04 × 10²¹ V/m² where it is small.", "The remaining notes are on the crystal's structure and ground state.", "DFT often gives a metal weak moments that the real one lacks, so this one's may not be real."]}, "run_times": {"this_property": ["r²SCAN single point with electric field gradients, 2 runs (7 atoms, spin-polarised): 2.3 min (945 k-points) and 4.0 min (2,160 k-points) on 16 vCPUs (Intel Xeon).", "r²SCAN single point (7 atoms, 450 k-points, spin-polarised): 34 s on 16 vCPUs (AMD EPYC).", "Together these used 1.8 vCPU-hours."]}}